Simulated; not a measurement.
{"formula": "In(TeO3)F", "space_group": "P2_1/c", "property": "point defect", "of": {"defect": "F vacancy"}, "method": {"name": "r²SCAN+rVV10 supercell at one k-point, searched from several starting structures in PBEsol, corrected for its size, and set against HSE06's band edges", "program": "VASP 6.6.1, with our DFT code for the band edges and the permittivity, and pydefect 0.10.1 for the correction", "known_error": "Seven anion vacancies' levels were 0.6 eV from measured ones on average; formation energies were 0.5 eV off for Schottky and Frenkel pairs, nearly all in halides, and a like calculation of neutral oxygen vacancies was 0.8 eV off."}, "notes": ["Charges from +1 to −3 were calculated, in a supercell of 48 atoms whose images lie 9.5 Å apart. There, at one mean-value k-point, away from Γ, VASP relaxed ten defect structures with PBEsol, and then, with r²SCAN+rVV10, the best at each charge that the defect held. A relaxation stops, often at its first step in the second functional, once it is predicted to gain under 4 meV more in the first or 8 meV in the second, and that gain is counted. One that runs out of steps may have up to 50 meV left. The size correction (after Kumagai and Oba) uses a static permittivity of 6.5 to 13.1 by axis.", "Only the nearest neighbours are listed, so longer bonds may be left out.", "The remaining notes are on the crystal's structure and ground state.", "The gap in r²SCAN+rVV10 is typically 20 to 30% too narrow, by our tests."], "caution": "Some of these results are doubtful; see the notes after them.", "structure": {"cell": {"a": 8.135, "b": 5.359, "c": 7.87, "beta": 88.37}, "sites": [["In", "4e", 0.1379, 0.2276, 0.3238], ["Te", "4e", 0.2974, 0.706, 0.1359], ["O", "4e", 0.0988, 0.5994, 0.668], ["O", "4e", 0.161, 0.0766, 0.5695], ["O", "4e", 0.2707, 0.5656, 0.3576], ["F", "4e", 0.3777, 0.051, 0.2781]], "relaxed_in": "r²SCAN+rVV10", "starting_structure": "a measured one from the Crystallography Open Database"}, "values": {"stable_charges": null, "transition_levels": null, "formation_energy_with_fermi_level_at_valence_band_top_eV": null, "formation_energy_with_fermi_level_in_mid_gap_eV": null}, "ground_state": {"method": "r²SCAN+rVV10", "program": "our DFT code", "energy_above_hull_meV_per_atom": 0, "magnetic_order": "none"}, "notes_on_the_results": {"notes": ["The band edges are HSE06's, by our DFT code, 4.9 eV apart. Aligned by the mean electrostatic potential, HSE06's valence-band top lies 0.57 eV below r²SCAN+rVV10's, and its conduction-band bottom 0.32 eV above r²SCAN+rVV10's, whose gap is 3.97 eV with the supercell's settings. These values leave out spin–orbit coupling, which narrows the ground state's gap by 0.03 eV. Unless it is said below, a deep level stays put while those edges move, so its depth changes by that edge's shift.", "The defect's levels aren't settled, since at a charge of −3 the whole cell rearranged. Started from the same rearrangement, the perfect supercell gains nothing that matters in PBEsol, so the rearrangement is the defect's own, and reaches too far for this cell.", "The study goes on without counting those runs of the defect, so none of the numbers below is settled. That leaves no calculated state at a charge of −3, though one there may be stable. It may lie far lower, so any formation energy below may be far too high, and any charge beyond those that were calculated is a guess. As the Fermi level rises through the gap, the defect's charge goes from +1 to −1, then −2. (+1/−1) lies 3.19 eV above the valence-band top and 1.67 eV below the conduction-band bottom. It takes more than one electron at once (negative U), and there the charge 0 lies 0.16 eV higher. (−1/−2) lies 4.72 eV above the valence-band top and 0.13 eV below the conduction-band bottom. A missing state could only deepen the donor level.", "At a charge of +1, its nearest In (at first 2.19 Å away) moves about 0.2 Å outwards, its nearest Te (at first 2.27 Å away) moves about 0.05 Å outwards, and its nearest O (at first 2.58 Å away) moves about 0.05 Å inwards. At a charge of −1, its nearest In (at first 2.19 Å away) moves by under 0.05 Å on average, its nearest Te (at first 2.27 Å away) moves about 0.5 Å inwards, and its nearest O (at first 2.58 Å away) moves about 0.1 Å inwards. At a charge of −2, with one unpaired electron and 62% of the atoms' spin on one Te and one O, one Te atom nearby moves 1.0 Å towards the site, and then has 2 O at 2.02 to 2.22 Å.", "Formation energy, not settled: 0.88 eV with the Fermi level in mid-gap (−1.54 eV at the valence-band top and −0.16 eV at the conduction-band bottom), under the conditions of growth that favour the defect most, with a chemical potential, counted from the element at 0 K, of −3.16 eV for F, in equilibrium with elemental Te, solid In₂(TeO₃)₃ from the Materials Project and solid InOF from the Materials Project. Under the conditions that favour it least, it costs 0.50 eV more. Where the energy is below zero, the defect would form until it had moved the Fermi level.", "At a charge of −1 the defect can capture a hole from the valence-band top, which frees 3.02 eV. Its luminescence isn't settled, since its levels aren't, so these numbers are only for information. The atoms then move, by 8.1 amu^½ Å in mass-weighted distance, and give 1.25 eV to phonons, so the emission peaks at 1.78 eV. Of that relaxation, 0.37 eV is the correction for the cell's size, mostly for the ions' polarisation beyond it. The motion and its forces are only those within the cell. By the forces that set off that motion, the phonons' mean energy is 39 meV, and so the Huang–Rhys factor is 32. That makes the band 0.52 eV wide at half its height in the cold, and 0.65 eV at 300 K. The two states' parabolas cross 0.64 eV up, which is the classical barrier to capture without light. Any error in HSE06's gap passes into these energies. This capture is at the level (0/−1), 3.02 eV above the valence-band top and 1.83 eV below the conduction-band bottom. That isn't among the levels above, since the state at a charge of 0 misses being stable by 0.16 eV where it comes nearest. In that state, with one unpaired electron and 67% of the atoms' spin on one Te and one O, its nearest In (at first 2.19 Å away) moves about 0.05 Å outwards, its nearest Te (at first 2.27 Å away) moves about 0.15 Å inwards, and its nearest O (at first 2.58 Å away) moves about 0.05 Å outwards.", "At a charge of −3 at least one starting structure didn't settle, or rearranged the whole cell, and is left out. That near the conduction-band bottom, and at so high a charge, (−1/−2) may not lie in the gap at all, given the error of the correction for the cell's size. At a charge of −2 the defect has more electrons than its kind usually holds. The extra electrons may be trapped on the host's atoms beside it, and no run shows whether they would be lower if trapped far away.", "These further numbers aren't settled. A state at a charge of −3 isn't counted, since the whole cell rearranged. If it is counted, then by r²SCAN+rVV10's own states, at +1, 0, −1, −2 and −3, (−1/−3) lies 0.93 eV below the conduction-band bottom."]}, "run_times": {"this_property": ["Our DFT code, r²SCAN single point (24 atoms, 24 k-points): 13 s on 4 vCPUs (AMD EPYC).", "Our DFT code, r²SCAN single point (24 atoms, 120 k-points): 9 s on 16 vCPUs (AMD EPYC).", "Our DFT code, r²SCAN single point with band energies, 2 runs (24 atoms, 24 k-points): 7 s (bands at 32 k-points) and 13 s (bands at 89 k-points) on 16 vCPUs (AMD EPYC).", "Our DFT code, HSE06 single point with band energies (24 atoms, 18 k-points, bands at 2 k-points): 1.8 min on 16 vCPUs (AMD EPYC).", "Our DFT code, r²SCAN single point with band energies (24 atoms, 54 k-points, bands at 4 k-points): 23 s on 4 vCPUs (AMD EPYC).", "Our DFT code, r²SCAN DFPT Γ-point phonons, permittivity and Born charges with their ground state (24 atoms, 24 k-points, further k-points of its own for the field's response): 51 s on 16 vCPUs (AMD EPYC).", "pydefect, finite-size charge corrections, 12 runs: 2 to 3 s each on 4 vCPUs (AMD EPYC), summing to 27 s.", "Its runs, timed or not, include those on the perfect crystal, and any on an element, but not those behind its hull of competing phases."]}}